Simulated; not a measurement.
{"formula": "Fr2PoO3", "space_group": "P-3", "property": "spin–orbit splittings at the band edges", "method": {"name": "r²SCAN with spin–orbit coupling", "program": "dft", "known_error": "In our tests on 11 semiconductors with no atom heavier than tellurium, r²SCAN's split-off energies were typically 5% under the measured ones (in Carrier and Wei, arXiv:cond-mat/0403409), while its gaps are usually too narrow, and its spin splittings have had only one test against measurement (Sakano et al., arXiv:1205.3005)."}, "notes": ["The bands, and so the gap, were made self-consistent with spin–orbit coupling, with no atom moved.", "The crystal has an inversion, which with time reversal keeps every level twofold, so no band's spins are split.", "Coordinates of k are in the reciprocal axes of the conventional cell.", "The remaining notes are on the crystal's structure and ground state.", "Nearly all the compounds of Fr and Po from which the hull is built are copies of like elements' compounds, so a missing competing phase is likelier than usual."], "caution": "The crystal's structure or ground state is in some doubt; see the notes after the results.", "structure": {"cell": {"a": 6.931, "c": 7.942}, "sites": [["Fr", "1a", 0, 0, 0], ["Fr", "1b", 0, 0, 0.5], ["Fr", "2d", "1/3", "2/3", 0.1209], ["Po", "2d", "1/3", "2/3", 0.6407], ["O", "6g", 0.1183, 0.3912, 0.7576]], "relaxed_in": "r²SCAN+rVV10", "starting_structure": "a guess, made by putting other elements into another crystal's structure, with its cell estimated from like compounds, by learned potentials and a fit to DFT's volumes"}, "values": {"r²SCAN_gap_without_the_coupling_eV": 3.59, "r²SCAN_gap_with_the_coupling_eV": 3.5, "valence_top_at": "A", "conduction_bottom_at": "near k = (0.33, 0.33, 0.28)", "valence_spin_splitting_meV": 0, "valence_spin_splitting_coefficient_α_eV_Å": 0, "conduction_spin_splitting_meV": 0, "conduction_spin_splitting_coefficient_α_eV_Å": 0}, "ground_state": {"method": "r²SCAN+rVV10", "program": "dft", "energy_above_hull_meV_per_atom": 0, "magnetic_order": "none"}, "notes_on_the_results": {"notes": ["Without the coupling, neither edge is a threefold level that lies clear of the other bands, so no split-off energy is given.", "The remaining notes are on the crystal's structure and ground state.", "Spin–orbit coupling narrows the gap in r²SCAN+rVV10 little, if at all. In our tests on such compounds of Pb, Bi or Po, that gap was typically 20 to 30% narrower than HSE06's, which may itself be too wide."]}, "run_times": {"this_property": ["r²SCAN single point, 2 runs (12 atoms): 14 s (36 k-points) and 27 s (135 k-points) on 4 vCPUs (Intel Xeon).", "r²SCAN single point with band energies, 3 runs (12 atoms, 36 k-points): from 13 s (bands at 14 k-points) to 31 s (bands at 49 k-points) on 4 vCPUs (Intel Xeon), summing to 67 s.", "r²SCAN+SOC single point with band energies (12 atoms, 36 k-points, with a search for the band edges over many further k-points): 3.4 min on 16 vCPUs (AMD EPYC).", "Together these used 62 vCPU-minutes."]}}